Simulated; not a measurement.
{"formula": "CaScTaIr2", "space_group": "I-4m2", "property": "Bader charges", "method": {"name": "r²SCAN, with Bader's analysis of the density", "program": "our DFT code", "known_error": "In our tests on over 100 crystals, our DFT code's and VASP's mean charges of an element differed by 0.01 e in the median, and by about 0.3 e at most, in perchlorates, where our DFT code's match a calculation with all the electrons."}, "notes": ["A Bader charge is not an oxidation state: in a salt it's usually smaller, and in an alloy it also counts how the atoms share the space.", "Our own script averages the atoms' charges, and gives any maximum of the density on a bond between two like atoms of a non-metal or metalloid to those atoms.", "Electrons between the atoms, as in an electride, count as an atom's unless the density has a maximum there.", "The values leave out spin–orbit coupling."], "values": {"mean_charges_e": {"Ca": 1.42, "Sc": 1.51, "Ta": 1.07, "Ir": -2.0}, "mean_basin_volumes_Å3": {"Ca": 14.2, "Sc": 10.7, "Ta": 18.0, "Ir": 30.9}}, "structure": {"cell": {"a": 4.369, "c": 10.952}, "sites": [["Ca", "2a", 0, 0, 0], ["Sc", "2c", 0, 0.5, 0.25], ["Ta", "2d", 0, 0.5, 0.75], ["Ir", "4e", 0, 0, 0.3819]], "relaxed_in": "r²SCAN", "starting_structure": "a calculated one from the Alexandria database"}, "ground_state": {"method": "r²SCAN", "program": "our DFT code", "energy_above_hull_meV_per_atom": 67, "magnetic_order": "none"}, "run_times": {"this_property": ["Our DFT code, r²SCAN single point with Bader charges (5 atoms, 864 k-points): 15 s on 4 vCPUs (AMD EPYC)."]}}